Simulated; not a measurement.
{"series": "β-Hydride elimination from X in Ti(C5Me5)X3, in the gas", "what_changes": "the ligand X", "about": "These values are gathered from the members' own records, and the series may have further members that aren't given here. A pair of members is compared in the methods that have both. The methods disagree on it if two put it in opposite orders, each by more than any stated margin, and it's otherwise too close to tell if one is within that margin. Signs are counted likewise. A percentage is null where the mean size is within the margin. Agreement between methods doesn't show that they're right.", "quantities": [{"quantity": "the reaction's enthalpy at 298 K, in kJ/mol", "methods_and_checks": ["Single points, in Gaussian bases, on PBE0-D3(BJ) structures, with shared vibrational and spin–orbit terms. CCSD(T) is in a triple-zeta basis, with MP2's correction to quadruple zeta. A member may never have been made. The check that follows covers only the members that are marked as within it. On 16 measured enthalpies of reductive elimination (of H2, CH4, SiH4 or a halogen, mostly from groups 13 and 14), ωB97M-V is off by a mean of 11 kJ/mol (3.7%), and passes the marks that were set beforehand."], "members": [{"member": "Ti(C5Me5)Et3 (X = Et)", "ωB97M-V": 107.3, "PBE0-D3(BJ)": 116.4, "r²SCAN-D4": 107.2, "ωB97M(2)": 98.6}, {"member": "Ti(C5Me5)(NMe2)3 (X = NMe2, dimethylamido)", "ωB97M-V": 154.1, "PBE0-D3(BJ)": 166.3, "r²SCAN-D4": 167.6, "ωB97M(2)": 162.5}, {"member": "Ti(C5Me5)(OMe)3 (X = OMe, methoxo)", "ωB97M-V": 208.4, "PBE0-D3(BJ)": 220.7, "r²SCAN-D4": 230.3, "ωB97M(2)": 213.3, "CCSD(T)": 211.0}, {"member": "Ti(C5Me5)(OiPr)3 (X = OiPr, isopropoxo)", "ωB97M-V": 180.5, "PBE0-D3(BJ)": 186.2, "r²SCAN-D4": 192.1, "ωB97M(2)": 187.4}], "agreement": {"margin": 4.0, "all methods": {"on_each_member's_sign": {"agree": 4, "disagree": 0}, "on_each_pair's_order": {"agree": 6, "disagree": 0}}, "PBE0-D3(BJ) against ωB97M-V": {"on_each_member's_sign": {"agree": 4, "disagree": 0}, "on_each_pair's_order": {"agree": 6, "disagree": 0}, "mean_difference": 9.82, "mean_absolute_difference_as_percent_of_the_mean_size": 6.0, "mean_absolute_difference_in_changes_between_members_as_percent_of_their_mean_size": 6.9}, "r²SCAN-D4 against ωB97M-V": {"on_each_member's_sign": {"agree": 4, "disagree": 0}, "on_each_pair's_order": {"agree": 6, "disagree": 0}, "mean_difference": 11.7, "mean_absolute_difference_as_percent_of_the_mean_size": 7.2, "mean_absolute_difference_in_changes_between_members_as_percent_of_their_mean_size": 20.6}, "ωB97M(2) against ωB97M-V": {"on_each_member's_sign": {"agree": 4, "disagree": 0}, "on_each_pair's_order": {"agree": 6, "disagree": 0}, "mean_difference": 2.88, "mean_absolute_difference_as_percent_of_the_mean_size": 4.4, "mean_absolute_difference_in_changes_between_members_as_percent_of_their_mean_size": 16.2}}}, {"quantity": "the saddle point's enthalpy over the separate reactants at 298 K, in kJ/mol", "methods_and_checks": ["Single points, in Gaussian bases, on PBE0-D3(BJ) structures, with shared vibrational and spin–orbit terms. CCSD(T) is in a triple-zeta basis, with MP2's correction to quadruple zeta. A member may never have been made. The check that follows covers only the members that are marked as within it. A check on 9 measured activation energies (of β-hydride elimination from alkyls of B, Al and Ga, and of the decay of SiH4, Si2H6 and GeH4) missed its marks, as only 5 gave a saddle in PBE0. With ωB97M-V added for such saddles, 9 of the same cases give one, and ωB97M-V is off by a mean of 10 kJ/mol (6.3%), and most on Si2H6, whose saddle lies under its products. Its changes between like molecules are 83% off, and too few are clear for a verdict."], "members": [{"member": "Ti(C5Me5)Et3 (X = Et)", "ωB97M-V": 133.0, "PBE0-D3(BJ)": 145.2, "r²SCAN-D4": 138.3, "ωB97M(2)": 132.1}, {"member": "Ti(C5Me5)(NMe2)3 (X = NMe2, dimethylamido)", "ωB97M-V": 200.4, "PBE0-D3(BJ)": 206.2, "r²SCAN-D4": 202.8, "ωB97M(2)": 204.4}, {"member": "Ti(C5Me5)(OMe)3 (X = OMe, methoxo)", "ωB97M-V": 228.2, "PBE0-D3(BJ)": 217.8, "r²SCAN-D4": 212.9, "ωB97M(2)": 225.5, "CCSD(T)": 226.2}, {"member": "Ti(C5Me5)(OiPr)3 (X = OiPr, isopropoxo)", "ωB97M-V": 208.1, "PBE0-D3(BJ)": 210.7, "r²SCAN-D4": 206.4, "ωB97M(2)": 213.0}], "agreement": {"margin": 4.0, "all methods": {"on_each_member's_sign": {"agree": 4, "disagree": 0}, "on_each_pair's_order": {"agree": 5, "disagree": 0, "too_close_to_tell": 1}}, "PBE0-D3(BJ) against ωB97M-V": {"on_each_member's_sign": {"agree": 4, "disagree": 0}, "on_each_pair's_order": {"agree": 6, "disagree": 0}, "mean_difference": 2.55, "mean_absolute_difference_as_percent_of_the_mean_size": 4.0, "mean_absolute_difference_in_changes_between_members_as_percent_of_their_mean_size": 24.2}, "r²SCAN-D4 against ωB97M-V": {"on_each_member's_sign": {"agree": 4, "disagree": 0}, "on_each_pair's_order": {"agree": 5, "disagree": 0, "too_close_to_tell": 1}, "mean_difference": -2.32, "mean_absolute_difference_as_percent_of_the_mean_size": 3.2, "mean_absolute_difference_in_changes_between_members_as_percent_of_their_mean_size": 22.5}, "ωB97M(2) against ωB97M-V": {"on_each_member's_sign": {"agree": 4, "disagree": 0}, "on_each_pair's_order": {"agree": 6, "disagree": 0}, "mean_difference": 1.33, "mean_absolute_difference_as_percent_of_the_mean_size": 1.6, "mean_absolute_difference_in_changes_between_members_as_percent_of_their_mean_size": 9.4}}}]}